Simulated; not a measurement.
{"step": "SiHI2* → SiI2* + H*", "covered_by": "N*, 20 in the cell, or 14.8 a nm²", "face": "Mo₃Si(110)", "about": "Part of a network of reactions for the thermal atomic layer deposition of Mo3Si on itself. The slab was cut from the crystal at rev-vdW-DF2's lattice (a = 4.891 Å), and is 6.7 Å thick, with its lowest 44% of atoms held and Si outermost. In rev-vdW-DF2 it had the lowest surface energy of 15 endings of 5 low-index faces that aren't polar, each in its smallest cell, at chemical potentials midway between those of the film's equilibria with its two neighbouring solids. In rev-vdW-DF2's tests of this slab with Cl, CO and an adatom, a finer k-mesh than the energies' moved an energy of adsorption by up to 0.008 eV (0.5%), a wider cell (where the site was the same) by 0.005 eV (0.3%), and more held layers by 0.05 eV (3.1%), where the percentages are of those energies' mean size.", "method": "Plane-wave PAW DFT in our DFT code. rev-vdW-DF2 made the structures and vibrations, from starts that learned potentials proposed, and r²SCAN+rVV10, optB88-vdW and RPBE are single points on those structures. optB88-vdW is close kin to rev-vdW-DF2, so their agreement shows little. RPBE has no dispersion, so it binds large fragments too weakly, to the slab and to each other. A star marks what is adsorbed. Energies are electronic, with no zero-point energy unless they say so. PET-MAD ran with D3 dispersion. The slab is Mo48Si24, with its lowest 32 atoms held, in a cell of 1.35 nm² by 25 Å, with a dipole correction. Its k-mesh is 2×2 shifted for structures and 3×3 shifted for energies, which are extrapolated from a Gaussian smearing of 0.2 eV. Each energy had a search for lower electronic states. rev-vdW-DF2's also tested for a magnet, and the other methods have spin only where it found one. In a bond or a structure the slab's atoms are marked (s) and the layer's (l), and z is from the slab's highest atom under the layer alone. Atoms count as bonded within 1.22 times the sum of their covalent radii plus 0.1 Å, and hollows of different stacking aren't told apart. Wavenumbers are with the slab held still, so by the reduced mass the stretch of a bond to one of its atoms is too low, by up to about half where that atom is much the lighter. The layer is held still too, so the stretch of a heavy atom's bond to one of its light atoms can be several times too low. The layer's copies are spectators, and whatever the equation names is added to them. Every structure has that same count, which stay whole on the slab but are arranged anew, and its energy is taken against the layer alone, as its own search arranged it, which needn't be the lowest way. What is added can squeeze the spectators into the rest of a small cell, which can cost more than on a wide face at this coverage. Only a metal atom that is added, bare or in a complex, may bond to spectators, and not if one of its ligands is their like. Any other bond to one counts as another species, and so as another step. Whether such a layer would form, or last at a process's temperature, isn't tested here. Each reactant and product is at its lowest found, in a cell of its own with the whole layer.", "the_layer_alone_in_rev-vdW-DF2": {"copies_by_their_bonds": {"N to 2 Mo and 2 Si": 5, "N to 1 Mo and 1 Si": 5, "N to 4 Mo": 3, "N to 2 Mo and 1 Si": 2, "N to 4 Mo and 1 Si": 2, "N to 3 Mo and 1 Si": 2, "N to 1 Mo and 2 Si": 1}, "copies_under_a_slab_atom": 4, "it_rebuilds_the_face": "It moves atoms of the slab by up to about 1.5 Å."}, "search": "The learned potential PET-MAD began 18 scans and 40 guesses with the bonds half made, tried tops in 80 further arrangements of the spectators, and refined the lowest. DFT tried 2 of its lowest paths, and a lower one may exist. Moves between sites, of the spectators too, are taken to be faster than the step.", "known_errors": ["Against 15 barriers of small molecules on Ru, Rh, Ir and NiAl, derived from measurements (three are those of functionals that match molecular beams, one of them RPBE), the mean absolute error was 0.41 eV (46% of the mean size) in rev-vdW-DF2, 0.50 (55%) in r²SCAN+rVV10, 0.35 (39%) in optB88-vdW and 0.16 (18%) in RPBE. On average rev-vdW-DF2 put the 7 from the gas 0.56 eV (77%) too low, the 5 splittings on the surface 0.29 eV (31%) too low and the 3 recombinations 0.28 eV (22%) too high. In rev-vdW-DF2, 29 differences between them of over 0.2 eV (0.87 on average) were 58% off, and 86% had the right sign. So rev-vdW-DF2 missed our pass mark (0.2 eV and 25%, with differences under 50% off and 85% right in sign). RPBE met it. Trends between faces are barely tested. No measured case had a halogen, a precursor or a large ligand, or was on Mo or a silicide.", "That check is of clean faces. Among spectators only two values were checked, water's binding among O on Ru and CO's barrier to burning among O on Rh (with 0.44 of a layer, against the measured 0.5), and the mean absolute error was 0.18 eV (20% of the mean size) in rev-vdW-DF2, 0.33 (37%) in r²SCAN+rVV10, 0.18 (21%) in optB88-vdW and 0.27 (30%) in RPBE. These are too few for a pass.", "A lower arrangement may exist. A fragment that is no step's reactant has seldom had such a start.", "Of 161 random states and tops on covered faces, a search twice as long from another seed found one lower by over 0.1 eV for 29 (18%), by 1.12 eV at most, and only a higher one for 25. It found one for 1 of the 2 that had none.", "In 14 random cases with no spin in the narrower cells, VASP's r²SCAN+rVV10 gave the saddles' heights over their two ends within 0.008 eV of this program's on average (1.0% of their mean size), and 0.04 eV at worst."], "outcome": "The top is a saddle that was converged on DFT's forces, with a negative curvature along its mode. DFT relaxations from its two sides gave the structures before and after it. Those could stop at 0.05 eV/Å, so either may be a shelf and no true minimum.", "top_above_the_products_eV": {"clean": {"rev-vdW-DF2": 0.44, "r²SCAN+rVV10": 0.28, "optB88-vdW": 0.41, "RPBE": 0.14}}, "rise_of_the_top_from_the_clean_face_eV": {"r²SCAN+rVV10": 0.34, "optB88-vdW": -0.02, "RPBE": 0.41, "signs": "too near zero to tell"}, "rates": {"about": "By transition-state theory, at kT/h over the highest in free energy of the top and the two sides, with no tunnelling, diffusion or count of equivalent paths. Where two fragments meet, a constant is per site, and is to be multiplied by both coverages. The adsorbate's atoms vibrate harmonically on a rigid slab, with imaginary modes and those under 50 cm⁻¹ raised to that, which understates the entropy of what is loosely bound. They leave out the layer's own vibrations and the entropy of its arrangements. The reactants apart have no energy here, so no rise to them is counted.", "°C": [200, 300, 400]}, "in_rev-vdW-DF2": {"apart": {"H*": "H to 1 Si", "SiI2*": "Si to 2 Mo and 1 Si; I to 1 Mo"}, "along_the_path": {"before": {"eV_against_the_top_on_the_structures_mesh": -0.14, "parting_Si2–H3_Å": 1.59, "bonded": "Si to 1 Si"}, "top": {"eV_against_the_top_on_the_structures_mesh": 0.0, "parting_Si2–H3_Å": 1.91, "bonded": "Si to 1 Si; H to 1 Si"}, "after": {"eV_against_the_top_on_the_structures_mesh": -0.57, "parting_Si2–H3_Å": 2.67, "bonded": "Si to 1 Mo and 1 Si; H to 1 Si"}}, "at_the_top": {"bonds_to_the_slab_Å": {"Si2–Si(s)": [2.4], "H3–Si(s)": [1.57]}, "own_bonds_Å": {"I1–Si2": 2.47, "Si2–I4": 2.46}, "bader_charge_e": -0.47, "bader_charges_e": {"I1": -0.39, "Si2": 0.92, "H3": -0.62, "I4": -0.38}, "work_function_eV": {"the_layer_alone": 5.44, "with_it": 5.15}, "wavenumbers_cm-1": "80i 28 31 38 54 76 187 280 366 392 828 1604", "to_the_nearest_spectators_Å": ["H3–N(l) 2.54", "H3–N(l) 2.86", "Si2–N(l) 3.24"], "structure_Å": "I1 0.00 0.00 2.65; Si2 1.55 1.42 1.34; H3 0.12 2.63 0.96; I4 2.71 2.90 2.90; Si(s) 3.05 0.11 0.00; Si(s) -0.58 2.91 -0.42; N(l) 0.59 4.19 -0.98; N(l) -2.09 3.81 -0.41; N(l) 2.96 0.99 -1.55"}}, "notes": ["In rev-vdW-DF2 the reactant's state has a rearranged layer and slab, which by themselves lie 0.57 eV below those against which the top is taken. The path wasn't joined to it, so no energy or rate is taken from that state.", "Where a top lies below the reactants or the products, the barrier is only the rise to the higher of those."], "doubts": ["Some of these results are doubtful; see the notes after them."], "notes_on_the_results": {"doubts": ["H*, with the layer, moves an atom of the slab by about 1.63 Å, so it doesn't simply lie on the face as that was cut.", "SiI2*, with the layer, moves an atom of the slab by about 1.87 Å, so it doesn't simply lie on the face as that was cut.", "In rev-vdW-DF2 1 of 5 starts of SiI2* on the clean face didn't stay as they were. The lowest of those became 2 I* + Si*, 0.32 eV below the given state, which may be short-lived.", "The top, with the layer, moves an atom of the slab by about 1.52 Å, so it doesn't simply lie on the face as that was cut."]}, "run_times": ["a search for a fragment's layers with the learned potential PET-MAD (100 atoms): 3,204 s on 16 vCPUs (AMD EPYC).", "anneals by molecular dynamics, and relaxations with a learned potential, and not DFT (92 atoms): 135 s on one shared H100.", "relaxations with a learned potential, and not DFT (92 atoms): 2 s on one shared H100.", "rev-vdW-DF2 relaxation of a slab in our DFT code, 5 runs (92 atoms): 107 to 161 s each on 16 vCPUs (AMD EPYC).", "rev-vdW-DF2 single point on a slab in our DFT code, with a search for lower electronic states, 4 runs (92 to 96 atoms): 81 to 626 s each on 16 vCPUs (AMD EPYC, Intel Xeon).", "a search for a fragment's poses with the learned potential PET-MAD (76 atoms): 358 s on 16 vCPUs (AMD EPYC).", "a search for a step's saddles with the learned potential PET-MAD, 2 runs (76 to 96 atoms): 1,033 to 3,932 s each on 16 vCPUs (AMD EPYC, Intel Xeon).", "a search for a fragment's poses among spectators with the learned potential PET-MAD (96 atoms): 1,192 s on 16 vCPUs (AMD EPYC).", "rev-vdW-DF2 search for a saddle and its ends in our DFT code, with the learned potential PET-MAD choosing the steps (96 atoms): 836 s on 16 vCPUs (AMD EPYC).", "r²SCAN+rVV10 single point on a slab in our DFT code, with a search for lower electronic states, 2 runs (92 to 96 atoms): 253 to 445 s each on 16 vCPUs (AMD EPYC, Intel Xeon).", "optB88-vdW single point on a slab in our DFT code, with a search for lower electronic states, 2 runs (92 to 96 atoms): 55 to 75 s each on 16 vCPUs (AMD EPYC).", "RPBE single point on a slab in our DFT code, with a search for lower electronic states, 2 runs (92 to 96 atoms): 74 to 90 s each on 16 vCPUs (AMD EPYC, Intel Xeon).", "rev-vdW-DF2 force constants of an adsorbate by finite differences in our DFT code (96 atoms): 434 s on 16 vCPUs (AMD EPYC)."]}